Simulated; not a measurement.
{"formula": "Y2MgCo2", "space_group": "Cmmm", "property": "relaxed structure and formation energy", "method": {"name": "r²SCAN", "program": "dft", "known_error": "On magnetic metals in our tests, it missed measured formation enthalpies by 0.08 eV per atom and volumes by 2% on average. Its competing phases and elements may have used any of our builds. Put on one zero, their energies agreed within 0.13 meV per atom in nine of ten, but about one magnetic run in fifty ended in another state."}, "notes": ["A learned potential took the relaxation's first steps, and DFT finished it. No distortion of lower symmetry was looked for, except any that an order of spins or orbitals brings, so the crystal may be unstable against one.", "The hull is built from a list of measured and predicted phases of these elements, in the same method. Most of those were relaxed by a learned potential and then loosely by DFT, which in a few left the potential's cell as it was.", "In our tests the cohesive energies of 22 transition metals missed by 0.4 eV per atom on average, and a compound carries its elements' errors in proportion.", "The states at the Fermi level are averaged over about 0.1 eV.", "The formation energy is relative to hcp Y (ferromagnetic in r²SCAN, unlike the real metal; the moments lower that metal by about 40 meV per Y atom), hcp Mg and ferromagnetic fcc Co (lower in r²SCAN than its usual form).", "r²SCAN puts the magnetic metals Cr, Fe and Co too low in energy beside many of their compounds, so one that has been made can seem unstable, most of all where that element is among its competing phases. In our tests, the formation energies of CoSb, Co₂P, Zr₂Co, HfCo₂, FeGe, FeSi and Cr₃Si lay about 0.1 to 0.2 eV per atom above measured ones, but those of Pt's alloys with Cr or Fe (CrPt₃, FePt, FePt₃ and Fe₃Pt) lay about as far below.", "r²SCAN can give a metal moments that are too large, or that the real one lacks, and can choose the wrong order."], "structure": {"cell": {"a": 3.845, "b": 14.273, "c": 3.96}, "sites": [["Y", "4i", 0, 0.1408, 0], ["Mg", "2c", 0.5, 0, 0.5], ["Co", "4j", 0, 0.2889, 0.5]], "relaxed_in": "r²SCAN", "before_relaxation": {"source": "a guess, made by putting other elements into another crystal's structure, and relaxing or resizing it with learned potentials", "space_group": "Cmmm", "cell": {"a": 3.844, "b": 14.217, "c": 3.978}, "sites": [["Y", "4i", 0, 0.1399, 0], ["Mg", "2c", 0.5, 0, 0.5], ["Co", "4j", 0, 0.2897, 0.5]]}}, "values": {"formation_energy_eV_per_atom": -0.121, "energy_above_hull_meV_per_atom": 4, "cohesive_energy_eV_per_atom": 4.0, "band_gap_eV": 0.0, "states_at_fermi_level_per_eV_per_atom": 0.65, "unenhanced_sommerfeld_coefficient_mJ_per_K2_per_mol_of_atoms": 1.52, "density_g_per_cm3": 4.89, "volume_Å3_per_atom": 21.73, "magnetic_order": "antiferromagnetic", "kind_of_order_is_decided_in_this_method": true, "net_moment_μB_per_formula_unit": 0.0, "dimensions_of_bonding": 3, "is_polar": false, "nearest_neighbours_Å": {"Co–Co": 2.22, "Y–Co": 2.9, "Mg–Co": 3.01}, "neighbours": {"Y": "6 Co (2 at 2.90 and 4 at 2.94 Å), 4 Mg at 3.41 Å and 2 Y at 3.66 Å", "Mg": "2 Co at 3.01 Å (180° apart) and 8 Y at 3.41 Å", "Co": "2 Co at 2.22 Å (120° apart), 6 Y (2 at 2.90 and 4 at 2.94 Å) and 1 Mg at 3.01 Å"}, "shortest_distances_of_other_pairs_Å": {"Mg–Mg": 3.84}, "lowest_mixture_of_other_formulas": [{"formula": "Y3Co8", "space_group": "Im-3m", "share_of_atoms": 0.44, "formation_energy_eV_per_atom": -0.14, "structure_is_by_analogy": true}, {"formula": "YMg", "space_group": "Pm-3m", "share_of_atoms": 0.4, "formation_energy_eV_per_atom": -0.112, "structure_is_from": "the Materials Project"}, {"formula": "YCo", "space_group": "R-3m", "share_of_atoms": 0.16, "formation_energy_eV_per_atom": -0.116, "structure_is_from": "the Materials Project"}], "energy_above_that_mixture_meV_per_atom": 4}, "notes_on_the_results": {"notes": ["Learned potentials relaxed some other structures of this formula and put them higher, and DFT didn't calculate them. The nearest are in space groups P4/mbm and Immm, and are estimated to lie about 70 and 75 meV per atom higher.", "The relaxed crystal is itself among the listed phases, one built by analogy with a form of Y₂Co₂Cd."]}, "run_times": {"relaxation_and_ground_state": ["The learned potential PET-OMat, first guess at the structure, which DFT may not use (5 atoms): 12 s on 4 vCPUs (AMD EPYC).", "r²SCAN single point, 12 runs: from 9 s (5 atoms, 120 k-points, spin-polarised) to 34 s (5 atoms, 972 k-points, spin-polarised) on 4 vCPUs (AMD EPYC), summing to 4.0 min.", "r²SCAN single point, 6 runs (10 atoms, spin-polarised): from 10 s (240 k-points, light settings) to 27 s (540 k-points) on 16 vCPUs (AMD EPYC), summing to 82 s.", "r²SCAN relaxation, 2 runs (spin-polarised): 14 s (5 atoms, 384 k-points, 6 steps) and 36 s (10 atoms, 540 k-points, 5 steps) on 16 vCPUs (AMD EPYC).", "r²SCAN single point (10 atoms, 240 k-points, spin-polarised, light settings): 24 s on 16 vCPUs (AMD EPYC).", "r²SCAN single point with band energies (10 atoms, 540 k-points, bands at 208 k-points, spin-polarised): 30 s on 16 vCPUs (AMD EPYC).", "Together these used 66 vCPU-minutes."]}}